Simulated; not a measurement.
{"formula": "HfTe5", "space_group": "Cm", "property": "lattice thermal conductivity", "of": {"temperature_K": 300}, "method": {"name": "harmonic phonons by finite displacements in r²SCAN+rVV10", "program": "Our DFT code for the forces and phonopy 4.13 for the interpolation, with our own scripts for the force constants and sums", "known_error": "In our tests of r²SCAN, 11 of 136 crystals with a measured structure had an imaginary mode, and in 7 crystals whose lowest mode was at 20i to 73i cm⁻¹, VASP's lay within 9 cm⁻¹ of it."}, "notes": ["Wavevectors q are in the reciprocal axes of the conventional cell.", "The values leave out spin–orbit coupling.", "The remaining notes are on the crystal's structure and ground state.", "With spin–orbit coupling a gap in r²SCAN+rVV10 is usually too narrow, so it needn't be nearer the real one than the gap without."], "caution": "The crystal's structure or ground state is in some doubt; see the notes after the results.", "structure": {"cell": {"a": 13.874, "b": 3.976, "c": 8.917, "beta": 127.69}, "sites": [["Hf", "2a", 0, 0, 0], ["Te", "2a", 0.0571, 0, 0.7318], ["Te", "2a", 0.3647, 0, 0.6854], ["Te", "2a", 0.5145, 0, 0.259], ["Te", "2a", 0.695, 0, 0.1925], ["Te", "2a", 0.7539, 0, 0.9136]], "relaxed_in": "r²SCAN+rVV10", "starting_structure": "a calculated one from the Alexandria database"}, "values": {"conductivity_W_per_m_K": null}, "ground_state": {"method": "r²SCAN+rVV10", "program": "our DFT code", "energy_above_hull_meV_per_atom": 40, "magnetic_order": "none"}, "notes_on_the_results": {"notes": ["No conductivity was calculated, since the Boltzmann equation needs every phonon to be real.", "There are imaginary modes at 2 of the 6 wavevectors that were calculated. The lowest calculated mode is 18i cm⁻¹ at the zone-boundary point q = (1, 0, 0). It has 89% of its kinetic energy on Te and 11% on Hf, and moves the atoms mostly along b. Te moves furthest. So the crystal would probably distort at 0 K, unless zero-point motion prevents it. Heat can make such a structure stable, which harmonic phonons can't show. The interpolation between the waves goes down to 30i cm⁻¹, which may be its own error.", "The remaining notes are on the crystal's structure and ground state.", "The crystal lies 40 meV per atom above another structure of this formula, a measured one (COD 1527386) in space group Cmcm.", "In r²SCAN+rVV10, a gap as narrow as this crystal's is often half the real one, or less."]}, "run_times": {"this_property": ["Our DFT code, r²SCAN+rVV10 single point (6 atoms, 320 k-points): 39 s on 4 vCPUs (AMD EPYC).", "Our DFT code, r²SCAN+rVV10 single point, 96 runs: from 13 s (6 atoms, 320 k-points) to 40 s (12 atoms, 160 k-points) on 16 vCPUs (AMD EPYC), summing to 40 min.", "Our DFT code, r²SCAN DFPT permittivity and Born charges with their ground state (6 atoms, 225 k-points, 450-point k-mesh for the density and further k-points of its own for the field's response): 1.7 min on 16 vCPUs (AMD EPYC).", "phonopy, phonon spectrum and thermal properties from given force constants (6 atoms): 3 s on 4 vCPUs (AMD EPYC).", "phonopy, phonon density of states from given force constants (6 atoms): 3 s on 4 vCPUs (AMD EPYC).", "Together these used 11 vCPU-hours."]}}